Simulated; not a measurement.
{"formula": "GdZn3", "space_group": "Cmcm", "property": "plasma frequency and Fermi velocity", "method": {"name": "r²SCAN", "program": "The DFT code and BoltzTraP2 26.3.1", "known_error": "In our tests on 28 metals, its plasma frequencies missed the measured ones by 13% in the median and were mostly too high, most of all in the magnets Fe and FeSn, at 1.7 and 2.6 times the measured."}, "notes": ["BoltzTraP2 interpolated the bands from 630 irreducible k-points. The sums over the Fermi surface are at 300 K, without spin–orbit coupling. The plasma frequency is Drude's, unscreened. All electrons are taken to have one mean free path λ, which isn't calculated. Correlations that make electrons heavier are left out.", "These are the figures of the magnetic order that is given, and can change much with that order.", "The remaining notes are on the crystal's structure and ground state.", "r²SCAN can choose the wrong magnetic order in a metal."], "caution": "The crystal's structure or ground state is in some doubt; see the notes after the results.", "values": {"plasma_frequency_eV": 4.17, "rms_fermi_velocity_1e5_m_per_s": 4.74, "resistivity_times_mean_free_path_1e-16_ohm_m2": 15.4, "lowest_plasma_frequency_eV": 4.02, "highest_plasma_frequency_eV": 4.31, "resistivity_times_mean_free_path_along_best_axis_1e-16_ohm_m2": 14.8, "resistivity_times_mean_free_path_along_worst_axis_1e-16_ohm_m2": 15.8, "spin_polarisation_of_current_percent": -14}, "structure": {"cell": {"a": 4.41, "b": 10.125, "c": 6.56}, "sites": [["Gd", "4c", 0, 0.092, 0.25], ["Zn", "4c", 0, 0.7951, 0.25], ["Zn", "8f", 0, 0.3777, 0.0598]], "relaxed_in": "r²SCAN", "starting_structure": "a calculated one from the Open Quantum Materials Database"}, "ground_state": {"method": "r²SCAN", "program": "dft", "energy_above_hull_meV_per_atom": 0, "magnetic_order": "ferromagnetic"}, "notes_on_the_results": {"notes": ["The plasma frequency is 4.31 eV along c, 4.18 along a and 4.02 along b, with a root mean square of 4.17.", "The resistivity times λ is 14.8 × 10⁻¹⁶ Ω m² along a, 15.7 along c and 15.8 along b, with a harmonic mean of 15.4.", "The mean plasma frequency is 2.73 eV for the majority spin and 3.16 eV for the minority spin, which add in squares. In these sums the two spins have 0.17 and 0.37 states per eV and atom, with root-mean-square velocities of 5.49 and 4.34 × 10⁵ m/s. With one relaxation time, the current's spin polarisation is 14%, in favour of the minority spin.", "The remaining notes are on the crystal's structure and ground state.", "The crystal's relaxation began in space group Pnma with 16 atoms in the primitive cell, and ended within 0.03 Å of the higher symmetry of space group Cmcm.", "Learned potentials relaxed some other structures of this formula and put them higher, and DFT didn't calculate them, so one may still be lower."]}, "run_times": {"this_property": ["r²SCAN single point with band energies, 6 runs (8 atoms, 600 k-points, spin-polarised): from 19 s (bands at 108 k-points) to 35 s (bands at 315 k-points) on 16 vCPUs (AMD EPYC), summing to 2.9 min.", "BoltzTraP2, band interpolation and Boltzmann transport, 3 runs (8 atoms, 11 bands): from 9 s (108 irreducible k-points) to 12 s (240 irreducible k-points) on 4 vCPUs (Intel Xeon), summing to 32 s.", "Together these used 48 vCPU-minutes."]}}